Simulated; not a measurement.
{"series": "Guests making the same hops into vacancies of amorphous Ni₅₀Zr₅₀, in which only the guest changes", "guest": "Ta", "host": "amorphous Ni₅₀Zr₅₀", "what": "One Ta atom on a site of Ni or Zr, hopping into a vacancy of that site's element beside it. A real glass needn't diffuse by vacancies, which can close up, above all when it's warm.", "method": "Plane-wave PAW DFT in our DFT code, in neutral cells at the host's own lattice, with a Gaussian smearing of 0.1 eV and no vibrational terms. r²SCAN relaxed the atoms to about 0.025 eV/Å, and ran climbing-image elastic bands to 0.06, at the one k-point (¼, ¼, ¼) and without the program's default test that a top has only one unstable direction. Its energies are single points with a search for lower electronic states, on a shifted 2×2×2 mesh, with a smooth cutoff centred on 510 eV, and are extrapolated to no smearing. PBEsol and RPBE have the same structures, scaled to the host's volume in that functional, with no relaxation or search of their own, so a very low barrier can come out negative. They start from r²SCAN's state, or for a foreign guest from V to Ni afresh, with a moment on it.", "search": "The learned potential PET-MAD-S 1.6 tried 96 random vacancies, each with up to three of its nearest like atoms. 54 stayed open at both ends of a hop with a barrier, and each took its easiest such hop. r²SCAN ran 12 of them for the host's own atom, and these are among those that it confirmed. So they aren't a fair sample of all its sites, and probably favour that atom over a guest. A guest starts from that atom's band. The potential also relaxed three bowed paths for it, and r²SCAN ran the lowest that went another way, if that was about as low. Other neighbours' hops, and the vacancy's way back round the guest, weren't tried.", "definitions": "The substitution energy is that of exchanging a host atom for the guest, with both elements as reservoirs. It and the binding count from any lower state to which the host relaxed once its atom was put back (host_settled_by_eV). A vacancy's formation energy is against its own element too. The binding is positive where the guest makes the vacancy cheaper to form. The barrier is the path's top over its start. The activation over the host's own atom is the guest's barrier, less that atom's on the same hop and less the binding. An element's reference is its crystal, relaxed in each functional: body-centred cubic Ta; face-centred cubic Ni (μB an atom: 0.7 in r²SCAN, 0.6 in PBEsol, 0.7 in RPBE); hexagonal close-packed Zr. A rate is (kT/h) exp(−barrier/kT), with that prefactor assumed, for a guest that is already at the start. It ignores the hop back, and so is no rate of diffusion. Neighbours lie within 0.45 Å of the sum of the two covalent radii. Charges and volumes are Bader's, and are null where the program warned of unstable basins at or beside the guest, and for Be, whose charges proved erratic. Moments are Hirshfeld's, and in a host that is otherwise no magnet a small one on the cell alone may be an artefact. atoms_near lists those within 3.6 Å of the guest, by their x, y and z from it in Å. band is at the one k-point, and gives each image's distance of the guest from its start in Å, and its energy in eV. Of the other bands, an unfinished one was usually stopped as too high, so its top is no saddle, and one to no well ends under 0.05 eV below its top. band's_warnings are the program's own codes. estimated_change_at_a_relaxed_volume_eV comes from the pressures and the bulk modulus, and isn't included in any value.", "lab_check": "This missed its check. In 14 cases in glasses of metals alone, changes between guests in the main method's mean activation over the host's own atom were set against those in measured activation energies of diffusion (Hahn et al., 1987; Dörner and Mehrer, 1991; Sharma et al., 1994; Faupel et al., 2003). They were off by a mean of 0.28 eV, or 99% of their measured size, and 3 of the 6 over 0.3 eV had the right sign. No barrier, binding, substitution energy or vacancy's energy was checked by itself.", "known_errors": "Sites differ, and one guest's barriers in one host scatter by a median 60% of their mean. A missed path leaves a barrier too high. Twice as many bowed paths from another seed moved 48 barriers by a mean of 0.000 eV (0.0% of their mean size). Going from the one k-point to the mesh moved 1309 barriers of voids and vacancies by a mean of 0.05 eV (5% of their mean size), and a 3×3×3 mesh then moved 16 voids' barriers by a mean of 0.02 eV (1% of their mean size). VASP's r²SCAN, on the same structures, differed from 23 barriers by a mean of 0.005 eV (0.5% of their mean size). The test of a top's order left 13 voids' barriers unchanged, 12 of them in metallic glasses. Three more, in trial cells of nitrides, gave no comparison, as the repeat found a lower start. No larger cell was tried.", "the_host": {"cells": "3 periodic cells with no surface, chosen from four or five for a low energy and no strong Bragg peak, though so small a cell can be partly ordered or demixed. Learned potentials quenched them from the melt (NEP89, under 1 GPa, at about 1, 20 and 30 K/ps). The learned PET-MAD-S 1.6 annealed each briefly and kept whichever of 380 or more local disturbances, swaps of unlike atoms among them, lowered it, and r²SCAN relaxed it to about zero stress. Such a glass can still settle further, and a deposited film can be more porous, less pure or crystalline.", "atoms_in_a_cell": {"Ni": 50, "Zr": 50}, "in_r²SCAN_without_spin": {"density_g_cm3": 7.52, "one_cell's_rough_bulk_modulus_GPa": 140, "states_at_the_Fermi_level_per_eV_and_atom": 0.84, "mean_Bader_charges_e": {"Ni": -1.28, "Zr": 1.28}}}, "over_the_hops": {"on_Ni_sites": {"substitution_energy_eV": {"count": 2, "mean": {"r²SCAN": 1.91, "PBEsol": 1.79, "RPBE": 1.82}, "r²SCAN's_range": [1.87, 1.95], "r²SCAN's_standard_error": 0.04, "methods'_agreement_beyond_0.05_eV": {"on_each_member's_sign": {"agree": 2, "disagree": 0}, "on_each_pair's_order": {"agree": 0, "disagree": 1}}}, "binding_to_the_vacancy_eV": {"count": 1, "mean": {"r²SCAN": -0.06, "PBEsol": -0.2, "RPBE": -0.12}, "methods'_agreement_beyond_0.05_eV": {"on_each_member's_sign": {"agree": 1, "disagree": 0}}}, "barrier_eV": {"count": 1, "mean": {"r²SCAN": 0.32, "PBEsol": 0.32, "RPBE": 0.36}, "methods'_agreement_beyond_0.05_eV": {"on_each_member's_sign": {"agree": 1, "disagree": 0}}}, "activation_over_the_host's_own_atom_eV": {"count": 1, "mean": {"r²SCAN": -0.22, "PBEsol": -0.07, "RPBE": -0.1}, "methods'_agreement_beyond_0.05_eV": {"on_each_member's_sign": {"agree": 1, "disagree": 0}}}}, "on_Zr_sites": {"substitution_energy_eV": {"count": 2, "mean": {"r²SCAN": 0.43, "PBEsol": 0.44, "RPBE": 0.43}, "r²SCAN's_range": [0.31, 0.56], "r²SCAN's_standard_error": 0.12, "methods'_agreement_beyond_0.05_eV": {"on_each_member's_sign": {"agree": 2, "disagree": 0}, "on_each_pair's_order": {"agree": 1, "disagree": 0}}}, "binding_to_the_vacancy_eV": {"count": 1, "mean": {"r²SCAN": -0.13, "PBEsol": -0.11, "RPBE": -0.1}, "methods'_agreement_beyond_0.05_eV": {"on_each_member's_sign": {"agree": 1, "disagree": 0}}}, "barrier_eV": {"count": 1, "mean": {"r²SCAN": 0.6, "PBEsol": 0.65, "RPBE": 0.62}, "methods'_agreement_beyond_0.05_eV": {"on_each_member's_sign": {"agree": 1, "disagree": 0}}}, "activation_over_the_host's_own_atom_eV": {"count": 1, "mean": {"r²SCAN": 0.58, "PBEsol": 0.56, "RPBE": 0.57}, "methods'_agreement_beyond_0.05_eV": {"on_each_member's_sign": {"agree": 1, "disagree": 0}}}}}, "hops": [{"hop": 1, "cell": 1, "between_sites_of": "Ni", "no_barrier": "From both sites the guest relaxed to within 1 Å of one place, so it makes no hop between them.", "no_binding": "Beside the vacancy the guest led to an arrangement that is lower for the host's own atom too, and that gain would count as binding.", "doubts": ["At the start, the guest lies over 1 Å from its place in the hop of the host's own atom."], "substitution_energy_eV": {"r²SCAN": 1.87, "PBEsol": 1.85, "RPBE": 1.87}, "barrier_of_the_host's_own_atom_eV": {"r²SCAN": 0.18, "PBEsol": 0.24, "RPBE": 0.22}, "vacancy's_formation_energy_with_no_guest_eV": {"r²SCAN": 1.71, "PBEsol": 1.78, "RPBE": 1.68}, "in_r²SCAN": {"with_no_vacancy": {"distance_from_the_site_Å": 0.7, "neighbours": {"Ni": {"count": 4, "shortest_Å": 2.38, "mean_Å": 2.64}, "Zr": {"count": 8, "shortest_Å": 2.87, "mean_Å": 3.11}}, "charge_e": -0.26, "volume_Å³": 21.6, "moment_μB": 0.0}, "at_the_start": {"neighbours": {"Ni": {"count": 3, "shortest_Å": 2.48, "mean_Å": 2.85}, "Zr": {"count": 10, "shortest_Å": 2.86, "mean_Å": 3.25}}, "charge_e": -0.6, "volume_Å³": 25.8, "moment_μB": 0.0, "atoms_near": "Ni -0.87 -2.17 0.82; Zr -0.46 -0.18 2.81; Zr -1.02 -1.79 -2.02; Ni 0.15 2.68 1.24; Zr 2.05 2.14 -0.34; Zr 0.17 1.10 -2.79; Ni 1.88 1.17 2.19; Zr -2.28 2.08 0.99; Zr 1.56 -2.73 -0.88; Zr 3.21 -0.66 0.44; Zr -3.33 -0.65 0.36"}}}, {"hop": 2, "cell": 1, "between_sites_of": "Zr", "no_barrier": "Beside this guest, a host atom (Zr) moved into the vacancy, so the guest doesn't make this hop.", "no_binding": "The vacancy didn't stay open beside this guest.", "substitution_energy_eV": {"r²SCAN": 0.56, "PBEsol": 0.57, "RPBE": 0.56}, "barrier_of_the_host's_own_atom_eV": {"r²SCAN": 0.15, "PBEsol": 0.15, "RPBE": 0.18}, "vacancy's_formation_energy_with_no_guest_eV": {"r²SCAN": 2.95, "PBEsol": 3.17, "RPBE": 2.8}, "in_r²SCAN": {"with_no_vacancy": {"distance_from_the_site_Å": 0.1, "neighbours": {"Ni": {"count": 6, "shortest_Å": 2.42, "mean_Å": 2.7}, "Zr": {"count": 8, "shortest_Å": 3.07, "mean_Å": 3.21}}, "charge_e": 0.6, "volume_Å³": 18.2, "moment_μB": 0.0}, "at_the_start": {"neighbours": {"Ni": {"count": 6, "shortest_Å": 2.4, "mean_Å": 2.63}, "Zr": {"count": 8, "shortest_Å": 3.09, "mean_Å": 3.21}}, "charge_e": 0.62, "volume_Å³": 17.5, "moment_μB": 0.0, "atoms_near": "Ni 2.21 0.60 0.72; Ni -2.41 0.14 -0.19; Ni 0.93 2.19 -1.06; Ni 0.82 -1.79 -1.82; Ni -1.53 1.54 1.83; Ni -0.02 -2.81 0.45; Zr -0.53 0.24 -3.04; Zr -1.89 -2.19 -1.18; Zr 2.43 -2.02 0.30; Zr 0.53 0.00 3.14; Zr -1.99 -1.67 1.92; Zr 0.68 2.74 1.56; Zr -1.79 2.49 -1.08; Zr 2.69 0.42 -2.04"}}}, {"hop": 3, "cell": 2, "between_sites_of": "Zr", "barrier_eV": {"r²SCAN": 0.6, "PBEsol": 0.65, "RPBE": 0.62}, "end_over_start_eV": {"r²SCAN": 0.01, "PBEsol": 0.11, "RPBE": 0.13}, "substitution_energy_eV": {"r²SCAN": 0.31, "PBEsol": 0.31, "RPBE": 0.3}, "binding_to_the_vacancy_eV": {"r²SCAN": -0.13, "PBEsol": -0.11, "RPBE": -0.1}, "activation_over_the_host's_own_atom_eV": {"r²SCAN": 0.58, "PBEsol": 0.56, "RPBE": 0.57}, "barrier_of_the_host's_own_atom_eV": {"r²SCAN": 0.14, "PBEsol": 0.2, "RPBE": 0.16}, "vacancy's_formation_energy_with_no_guest_eV": {"r²SCAN": 1.67, "PBEsol": 1.68, "RPBE": 1.5}, "log10_of_the_hop's_rate_per_s": {"100 °C": {"r²SCAN": 4.8, "PBEsol": 4.1, "RPBE": 4.5, "spread": 0.7}, "400 °C": {"r²SCAN": 8.7, "PBEsol": 8.3, "RPBE": 8.5, "spread": 0.4}}, "in_r²SCAN": {"with_no_vacancy": {"distance_from_the_site_Å": 0.0, "neighbours": {"Ni": {"count": 7, "shortest_Å": 2.53, "mean_Å": 2.76}, "Zr": {"count": 7, "shortest_Å": 2.81, "mean_Å": 3.16}}, "charge_e": 0.28, "volume_Å³": 18.5, "moment_μB": 0.0}, "at_the_start": {"neighbours": {"Ni": {"count": 7, "shortest_Å": 2.51, "mean_Å": 2.77}, "Zr": {"count": 6, "shortest_Å": 2.8, "mean_Å": 3.13}}, "charge_e": 0.29, "volume_Å³": 19.1, "moment_μB": 0.0, "atoms_near": "Ni 0.50 -1.91 1.54; Ni 0.43 1.98 -1.52; Ni 2.38 0.64 -0.71; Ni 1.87 0.36 1.84; Zr 0.44 2.42 1.33; Ni 0.80 -0.17 -2.79; Ni -1.62 -2.40 -0.39; Zr 0.80 -2.41 -1.50; Zr -1.95 -0.25 -2.22; Zr -2.97 -0.65 0.95; Zr -2.39 2.24 -0.16; Ni -1.93 1.40 2.28"}, "at_the_top": {"neighbours": {"Ni": {"count": 7, "shortest_Å": 2.38, "mean_Å": 2.84}, "Zr": {"count": 8, "shortest_Å": 2.94, "mean_Å": 3.39}}, "charge_e": null, "moment_μB": 0.0, "atoms_near": "Ni 1.51 -1.81 0.31; Ni -1.38 1.67 1.07; Ni 2.44 0.56 0.60; Ni -1.07 -1.91 -1.58; Zr -2.88 -0.23 -0.54; Zr 1.35 2.64 -0.24; Ni 2.50 0.58 -1.99; Ni 0.19 -2.11 2.50; Ni 0.54 1.88 -2.69; Zr -1.71 2.59 -1.30; Zr 1.41 -1.85 -2.56; Zr 0.29 1.73 2.99; Ni -1.81 0.03 3.00; Zr -0.30 -3.53 0.15; Zr -1.22 0.16 -3.36"}, "moving_most_across_the_top": "the guest", "at_the_end": {"neighbours": {"Ni": {"count": 6, "shortest_Å": 2.43, "mean_Å": 2.64}, "Zr": {"count": 6, "shortest_Å": 3.0, "mean_Å": 3.21}}, "charge_e": 0.61, "volume_Å³": 18.6, "moment_μB": 0.0}, "jump_Å": 2.8, "neighbours_left_behind": 7, "other_atoms_that_moved_over_1_Å": [], "band": [[0.0, 0.0], [0.3, 0.24], [0.8, 0.45], [1.5, 0.66], [2.1, 0.44], [2.4, 0.27], [2.7, 0.17], [2.8, 0.1]], "moved_with_spin": false, "rise_in_the_cell's_pressure_from_start_to_top_GPa": 0.07, "estimated_change_at_a_relaxed_volume_eV": {"barrier": 0.01}}}, {"hop": 4, "cell": 3, "between_sites_of": "Ni", "barrier_eV": {"r²SCAN": 0.32, "PBEsol": 0.32, "RPBE": 0.36}, "end_over_start_eV": {"r²SCAN": -0.22, "PBEsol": -0.13, "RPBE": -0.09}, "substitution_energy_eV": {"r²SCAN": 1.95, "PBEsol": 1.73, "RPBE": 1.78}, "binding_to_the_vacancy_eV": {"r²SCAN": -0.06, "PBEsol": -0.2, "RPBE": -0.12}, "activation_over_the_host's_own_atom_eV": {"r²SCAN": -0.22, "PBEsol": -0.07, "RPBE": -0.1}, "barrier_of_the_host's_own_atom_eV": {"r²SCAN": 0.6, "PBEsol": 0.59, "RPBE": 0.57}, "vacancy's_formation_energy_with_no_guest_eV": {"r²SCAN": 1.24, "PBEsol": 1.26, "RPBE": 1.25}, "log10_of_the_hop's_rate_per_s": {"100 °C": {"r²SCAN": 8.6, "PBEsol": 8.6, "RPBE": 8.0, "spread": 0.6}, "400 °C": {"r²SCAN": 10.8, "PBEsol": 10.8, "RPBE": 10.4, "spread": 0.4}}, "host_settled_by_eV": {"r²SCAN": 0.12}, "in_r²SCAN": {"with_no_vacancy": {"distance_from_the_site_Å": 0.4, "neighbours": {"Ni": {"count": 2, "shortest_Å": 2.87, "mean_Å": 2.87}, "Zr": {"count": 9, "shortest_Å": 2.72, "mean_Å": 2.96}}, "charge_e": -1.29, "volume_Å³": 25.0, "moment_μB": 0.0}, "at_the_start": {"neighbours": {"Ni": {"count": 1, "shortest_Å": 2.78, "mean_Å": 2.78}, "Zr": {"count": 8, "shortest_Å": 2.78, "mean_Å": 2.9}}, "charge_e": -1.47, "volume_Å³": 28.1, "moment_μB": 0.0, "atoms_near": "Ni -0.17 2.60 0.98; Zr 2.16 0.95 -1.48; Zr -2.09 1.10 1.50; Zr 1.91 0.98 1.79; Zr -2.40 -0.99 -1.05; Zr 0.59 -2.63 -0.88; Zr -1.32 -2.08 1.68; Zr -1.16 2.11 -1.82; Zr 0.06 -0.53 -3.17; Ni 1.41 3.17 -0.76"}, "at_the_top": {"neighbours": {"Zr": {"count": 10, "shortest_Å": 2.66, "mean_Å": 3.11}}, "charge_e": -1.45, "volume_Å³": 29.8, "moment_μB": 0.0, "atoms_near": "Zr 1.54 2.09 0.62; Zr -2.31 -1.35 0.51; Zr -0.06 -1.71 -2.27; Zr 1.21 -1.27 2.35; Zr -2.41 1.81 0.26; Zr 1.14 1.65 -2.36; Zr -1.35 0.49 2.91; Zr 3.01 -0.68 -1.24; Ni -0.60 3.48 -0.26; Zr -0.01 -3.53 0.37"}, "moving_most_across_the_top": "the guest", "at_the_end": {"neighbours": {"Ni": {"count": 3, "shortest_Å": 2.72, "mean_Å": 2.86}, "Zr": {"count": 10, "shortest_Å": 2.77, "mean_Å": 3.14}}, "charge_e": -0.89, "volume_Å³": 24.7, "moment_μB": 0.0}, "jump_Å": 3.29, "neighbours_left_behind": 5, "other_atoms_that_moved_over_1_Å": [], "band": [[0.0, 0.0], [0.4, 0.03], [0.7, 0.04], [1.0, 0.02], [1.6, 0.25], [2.1, 0.03], [2.5, 0.1], [2.9, 0.14], [3.2, -0.2], [3.3, -0.24]], "band's_warnings": ["neb_end_point"], "moved_with_spin": false, "rise_in_the_cell's_pressure_from_start_to_top_GPa": -0.11, "estimated_change_at_a_relaxed_volume_eV": {"barrier": 0.0}}}], "run_times": ["r²SCAN relaxations and elastic bands in our DFT code, for a hop into a vacancy, 3 runs (99 atoms): 35 to 52 s each on one H200.", "searches for lower electronic states, and single points in r²SCAN, PBEsol and RPBE, in our DFT code, 7 runs (99 to 100 atoms): 38 to 144 s each on one H200.", "a search for paths on the learned potential PET-MAD-S 1.6, 4 runs (99 atoms): 39 to 510 s each on 4 vCPUs (Intel Xeon).", "r²SCAN relaxations and elastic bands in our DFT code, for a hop into a vacancy, 5 runs (99 atoms): 20 to 84 s each on one H100.", "searches for lower electronic states, and single points in r²SCAN, PBEsol and RPBE, in our DFT code, 9 runs (99 to 100 atoms): 39 to 145 s each on one H100.", "r²SCAN relaxations in our DFT code, of a guest on the host's site, 4 runs (100 atoms): 171 to 346 s each on 8 vCPUs (AMD EPYC 9755).", "r²SCAN relaxation of an element's crystal in our DFT code, 3 runs (1 to 2 atoms): 7 to 12 s each on 8 vCPUs (AMD EPYC).", "PBEsol relaxation of an element's crystal in our DFT code, 3 runs (1 to 2 atoms): 7 to 8 s each on 8 vCPUs (AMD EPYC).", "RPBE relaxation of an element's crystal in our DFT code, 3 runs (1 to 2 atoms): 8 to 9 s each on 8 vCPUs (AMD EPYC)."]}